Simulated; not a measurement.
{"material": "amorphous SiO₂/largely crystalline HfO₂ with an oxide layer of 75% Ti and 25% W", "family": "dipole layers between amorphous silica and largely crystalline hafnia", "design": {"dopant": "W", "codopant": "Ti", "share": 75}, "added_cations_1e14_per_cm2": {"Ti": 5.44, "W": 1.81}, "method": "Learned potentials made this structure. NEP89 quenched the two films, and PET-MAD relaxed them, and then, with every mass set to 25 u, melted the middle of the stack at 5000 K, held it at 3200 K for 4.5 ps, cooled it to 1400 K in 9 ps and then to 100 K, and relaxed it. r²SCAN at 500 eV (PAW, Γ point, dipole correction) then relaxed it for up to 12 steps, towards 0.12 eV/Å. Atoms tagged 0 stayed where the potentials put them, and those tagged 2 moved as one body. The undoped stacks' and crystalline oxides' values were calculated beforehand in the DFT code, with the same PAW files. A threshold shift is the vacuum step of a blank, which is the same stack with a layer of HfO₂, less this stack's.", "check_against_measurements": "This method missed its check: for six elements, differences between mean shifts were 0.32 V off, where 0.25 was allowed and predicting no change gives 0.44. That supports a large change's direction, and not its size. The other quantities are unchecked. Measured with Ti alone, in other stacks: about +0.25 V for 1 nm of its oxide (Maeng et al., Applied Physics Letters 96, 082905, 2010). No measured shift was compared for W.", "limits": "There is no silicon channel, gate metal or fixed charge, and the layer was put at the interface by hand. The potentials have no explicit long-range electrostatics. PET-MAD's energies favour large dipoles more than r²SCAN's do, so it probably exaggerates differences between layers. The slab's free faces can set its gap. The melt's height is fixed by an assumed volume for each oxide, which the added thickness mostly repeats.", "note": "This is one small glass. Its step scatters from glass to glass by 0.6 to 1.2 V, depending on the layer, so only the mean of many is a prediction. A state's shares are as the DFT code divides it among the atoms, and another division would give other shares.", "zero_of_the_shifts": "The blank only adds HfO₂ to HfO₂, which should shift nothing, yet its vacuum step lies 0.26 ± 0.05 V from that of the stack with no layer, for an unknown cause. So the zero of these shifts is unsure by about that much, and those from the blank were mostly more negative than the measured ones. This layer's mean shift is negative from the blank and positive from the stack with no layer, so the calculation doesn't show which way it moves a threshold.", "threshold_shift_of_all_cells_V": {"mean": -0.244, "standard_error": 0.078, "cells": 125, "mean_from_the_stack_with_no_layer": 0.011}, "r2SCAN": {"vacuum_step_hafnia_less_silica_eV": -1.11, "slab_gap_eV": 2.382, "highest_filled_state_shares": {"Si": 0.0, "O": 0.94, "Hf": 0.06, "W": 0.0, "Ti": 0.0}, "lowest_empty_state_shares": {"Si": 0.01, "O": 0.33, "Hf": 0.01, "W": 0.38, "Ti": 0.26}, "threshold_shift_V": -0.417, "largest_force_left_eV_per_angstrom": 0.229, "dopants": {"Ti": {"effective_coordination_number": 4.39, "oxygen_bond_angstrom": 1.885, "share_of_its_oxygens_on_Si": 0.38, "share_of_its_oxygens_on_Hf": 0.62}, "W": {"effective_coordination_number": 4.71, "oxygen_bond_angstrom": 1.847, "share_of_its_oxygens_on_Si": 0.3, "share_of_its_oxygens_on_Hf": 0.5}}, "Si_O_Si_bridges": 41, "oxygens_on_one_Si": 14, "O_O_bonds": 0}, "structure_from_the_learned_potentials": {"cell_angstrom": [10.5, 10.5, 30.0], "elements": "Si Si O O Si O Si O Si Si O O O O O O Si O O Si O O Si O O O O O Si O O O O Si O O Si Si O O Si O Si Si O O Si Si O O O O O O Si O O O O O O O Si O O Si O Si Si O O Si O O O Hf Hf O Hf Hf O Hf Hf O O O O O O Hf O O O O O O O O O Hf Hf O O O Hf Hf O O O Hf O O O O Hf O Hf O O Hf Hf O Hf Hf Hf Hf O O O O O Hf O Hf O O O O O Hf O O O Hf O O O O W O W Ti Ti O O Ti O Ti Ti O O O O O O O O O Ti O", "tags": "10101111000111100010000110110000000110011110001110101001110001100001000111221222111212212211122122212112111212222121112212112121112222112121112211111111111111111111111111", "positions_angstrom": [[9.861, 3.555, 13.712], [3.743, 7.962, 6.485], [1.348, 7.662, 13.662], [6.683, 7.696, 8.38], [0.323, 5.088, 11.339], [1.357, 7.998, 9.729], [6.586, 9.818, 12.154], [2.704, 5.62, 9.543], [7.82, 4.75, 7.538], [2.595, 2.684, 7.814], [5.491, 1.182, 6.651], [4.347, 1.448, 10.869], [6.849, 5.853, 13.333], [4.933, 10.118, 15.952], [5.96, 9.891, 10.671], [7.615, 5.301, 9.056], [2.109, 6.927, 8.794], [10.08, 1.79, 8.65], [6.21, 6.636, 10.813], [6.416, 6.373, 9.264], [4.412, 10.348, 8.613], [3.906, 3.559, 8.133], [4.159, 0.345, 7.077], [8.058, 0.038, 12.128], [5.454, 10.46, 13.146], [9.396, 4.462, 7.374], [3.528, 7.39, 14.967], [3.434, 1.207, 14.529], [6.806, 7.455, 6.768], [1.114, 6.364, 7.662], [6.284, 1.548, 9.148], [2.072, 2.208, 9.25], [2.573, 7.153, 5.633], [4.028, 4.717, 9.254], [5.128, 5.672, 8.601], [0.45, 3.702, 10.452], [10.236, 7.852, 9.838], [6.64, 1.864, 7.582], [7.368, 5.939, 6.512], [8.618, 2.508, 13.618], [10.408, 8.361, 14.11], [9.647, 4.605, 14.923], [9.667, 10.276, 11.803], [9.496, 8.738, 6.84], [3.752, 9.564, 6.185], [1.523, 3.654, 7.141], [4.88, 0.45, 14.553], [0.535, 2.16, 9.918], [4.505, 4.095, 10.648], [0.493, 5.216, 5.445], [6.606, 8.308, 12.693], [6.892, 3.44, 7.305], [7.133, 2.321, 17.289], [9.544, 8.254, 8.401], [1.056, 6.641, 6.07], [10.138, 6.317, 10.459], [9.668, 8.974, 10.835], [0.015, 1.042, 11.091], [3.296, 7.754, 8.049], [2.926, 1.389, 6.924], [8.011, 1.134, 7.185], [10.306, 9.738, 13.212], [4.451, 2.855, 11.677], [10.473, 7.84, 5.888], [5.292, 7.533, 6.152], [9.605, 1.288, 7.156], [10.063, 10.273, 6.775], [5.215, 0.552, 9.834], [0.107, 3.94, 6.437], [7.954, 8.522, 6.298], [10.096, 2.412, 6.048], [6.029, 6.831, 12.391], [0.883, 0.909, 19.348], [8.413, 9.169, 20.556], [1.897, 4.098, 22.738], [8.617, 0.597, 24.12], [1.894, 9.571, 19.021], [4.615, 7.603, 22.545], [3.37, 0.6, 24.13], [6.031, 2.349, 23.019], [8.274, 0.511, 18.807], [9.446, 7.744, 17.239], [1.755, 2.469, 18.261], [9.868, 4.102, 22.534], [5.715, 2.334, 20.971], [9.867, 0.6, 22.538], [4.666, 2.353, 24.496], [5.764, 9.084, 20.914], [4.616, 0.603, 22.542], [0.784, 5.85, 23.02], [9.126, 2.367, 20.214], [7.745, 8.387, 17.878], [3.071, 4.124, 18.439], [9.865, 7.601, 22.535], [1.896, 7.601, 22.74], [2.294, 7.677, 19.643], [9.914, 2.352, 24.494], [7.474, 9.35, 24.544], [7.474, 5.845, 24.549], [5.04, 1.32, 17.148], [6.031, 9.35, 23.022], [2.894, 4.917, 14.579], [5.839, 4.237, 18.885], [2.224, 2.35, 24.555], [9.82, 7.611, 20.378], [9.7, 0.244, 20.348], [3.231, 5.624, 20.517], [2.225, 9.35, 24.554], [0.582, 9.333, 20.97], [3.369, 7.6, 24.132], [7.146, 0.599, 22.728], [4.616, 4.107, 22.544], [1.896, 0.6, 22.742], [0.691, 3.922, 19.336], [0.783, 2.349, 23.023], [4.983, 7.989, 18.567], [6.575, 4.647, 17.148], [5.607, 5.945, 20.944], [9.915, 9.346, 24.494], [8.62, 7.596, 24.121], [9.494, 4.521, 20.359], [7.473, 2.347, 24.543], [6.791, 9.401, 19.24], [4.284, 7.509, 20.481], [0.782, 9.349, 23.023], [1.769, 5.722, 19.148], [7.146, 4.1, 22.729], [10.33, 6.477, 18.545], [3.256, 2.313, 20.246], [6.006, 1.572, 15.032], [7.143, 7.597, 22.736], [3.369, 4.099, 24.131], [9.915, 5.847, 24.491], [8.619, 4.097, 24.119], [0.52, 5.909, 20.929], [4.855, 3.329, 16.61], [4.666, 5.85, 24.506], [2.18, 3.191, 16.238], [2.223, 5.85, 24.551], [4.635, 4.122, 20.387], [5.019, 5.855, 16.655], [8.469, 6.161, 20.506], [4.668, 9.352, 24.5], [6.029, 5.847, 23.027], [9.746, 4.58, 12.445], [10.318, 9.003, 18.684], [5.564, 0.534, 18.916], [2.687, 8.933, 17.276], [8.643, 2.309, 18.296], [4.342, 6.677, 12.583], [2.798, 6.476, 13.604], [6.876, 2.831, 14.013], [2.456, 2.79, 14.327], [3.372, 9.91, 20.324], [3.181, 1.132, 17.792], [4.39, 0.962, 20.546], [1.672, 5.591, 12.184], [3.51, 4.608, 16.662], [8.292, 5.831, 14.603], [0.736, 2.707, 13.834], [2.605, 6.281, 17.28], [8.449, 4.157, 18.51], [9.218, 7.269, 13.884], [10.147, 2.203, 17.379], [8.059, 6.258, 16.359], [3.192, 3.046, 12.663], [5.818, 2.936, 12.554], [7.038, 4.173, 15.161], [3.862, 7.668, 17.003], [10.361, 8.622, 15.699]]}, "structure_after_r2SCAN": {"cell_angstrom": [10.5, 10.5, 30.0], "elements": "Si Si O O Si O Si O Si Si O O O O O O Si O O Si O O Si O O O O O Si O O O O Si O O Si Si O O Si O Si Si O O Si Si O O O O O O Si O O O O O O O Si O O Si O Si Si O O Si O O O Hf Hf O Hf Hf O Hf Hf O O O O O O Hf O O O O O O O O O Hf Hf O O O Hf Hf O O O Hf O O O O Hf O Hf O O Hf Hf O Hf Hf Hf Hf O O O O O Hf O Hf O O O O O Hf O O O Hf O O O O W O W Ti Ti O O Ti O Ti Ti O O O O O O O O O Ti O", "tags": "10101111000111100010000110110000000110011110001110101001110001100001000111221222111212212211122122212112111212222121112212112121112222112121112211111111111111111111111111", "positions_angstrom": [[9.894, 3.684, 13.75], [3.743, 7.962, 6.485], [1.301, 7.866, 13.342], [6.683, 7.696, 8.38], [0.256, 5.136, 11.298], [1.353, 7.992, 9.735], [6.541, 9.943, 12.127], [2.703, 5.616, 9.533], [7.82, 4.75, 7.538], [2.595, 2.684, 7.814], [5.491, 1.182, 6.651], [4.356, 1.521, 10.861], [6.785, 6.006, 13.262], [4.833, 9.957, 15.802], [5.901, 9.915, 10.658], [7.615, 5.301, 9.056], [2.109, 6.927, 8.794], [10.08, 1.79, 8.65], [6.264, 6.761, 10.783], [6.416, 6.373, 9.264], [4.412, 10.348, 8.613], [3.906, 3.559, 8.133], [4.159, 0.345, 7.077], [8.006, 0.162, 12.044], [5.409, 10.649, 13.09], [9.396, 4.462, 7.374], [3.395, 7.674, 14.73], [3.614, 1.478, 14.842], [6.806, 7.455, 6.768], [1.114, 6.364, 7.662], [6.284, 1.548, 9.148], [2.072, 2.208, 9.25], [2.573, 7.153, 5.633], [4.028, 4.717, 9.254], [5.128, 5.672, 8.601], [0.431, 3.785, 10.369], [10.225, 7.904, 9.845], [6.64, 1.864, 7.582], [7.368, 5.939, 6.512], [8.727, 2.545, 13.766], [10.389, 8.506, 13.905], [9.665, 4.832, 14.862], [9.62, 10.41, 11.726], [9.496, 8.738, 6.84], [3.752, 9.564, 6.185], [1.523, 3.654, 7.141], [4.911, 0.493, 14.562], [0.529, 2.228, 9.894], [4.558, 4.135, 10.653], [0.493, 5.216, 5.445], [6.532, 8.459, 12.722], [6.892, 3.44, 7.305], [7.145, 2.845, 17.082], [9.544, 8.254, 8.401], [1.056, 6.641, 6.07], [10.06, 6.383, 10.464], [9.675, 9.087, 10.785], [-0.016, 1.169, 11.076], [3.296, 7.754, 8.049], [2.926, 1.389, 6.924], [8.011, 1.134, 7.185], [10.257, 9.94, 13.139], [4.577, 2.905, 11.703], [10.473, 7.84, 5.888], [5.292, 7.533, 6.152], [9.605, 1.288, 7.156], [10.063, 10.273, 6.775], [5.185, 0.589, 9.828], [0.107, 3.94, 6.437], [7.954, 8.522, 6.298], [10.096, 2.412, 6.048], [5.982, 6.993, 12.33], [0.756, 1.477, 19.222], [8.34, 9.752, 20.346], [1.799, 4.724, 22.516], [8.518, 1.223, 23.897], [1.776, 10.163, 18.792], [4.517, 8.229, 22.322], [3.272, 1.226, 23.907], [5.932, 2.975, 22.797], [8.22, 1.067, 18.625], [9.336, 8.123, 17.072], [1.742, 3.007, 18.2], [9.769, 4.728, 22.311], [5.592, 2.932, 20.74], [9.768, 1.226, 22.315], [4.568, 2.979, 24.273], [5.683, 9.743, 20.671], [4.517, 1.229, 22.319], [0.685, 6.476, 22.797], [9.03, 2.972, 20.012], [7.648, 8.842, 17.693], [3.089, 4.691, 18.314], [9.766, 8.227, 22.312], [1.798, 8.227, 22.517], [2.19, 8.264, 19.413], [9.816, 2.978, 24.271], [7.376, 9.976, 24.321], [7.375, 6.471, 24.326], [4.744, 1.782, 16.905], [5.932, 9.976, 22.799], [2.902, 5.168, 14.464], [5.851, 4.855, 18.707], [2.125, 2.976, 24.332], [9.744, 8.199, 20.167], [9.586, 0.86, 20.216], [3.144, 6.24, 20.34], [2.126, 9.976, 24.332], [0.479, 9.932, 20.741], [3.27, 8.226, 23.909], [7.047, 1.225, 22.506], [4.518, 4.733, 22.322], [1.797, 1.226, 22.519], [0.678, 4.475, 19.173], [0.685, 2.975, 22.801], [4.85, 8.578, 18.338], [6.572, 5.02, 16.946], [5.508, 6.575, 20.708], [9.817, 9.972, 24.272], [8.521, 8.222, 23.898], [9.432, 5.144, 20.106], [7.374, 2.973, 24.32], [6.76, 9.981, 19.011], [4.156, 8.142, 20.263], [0.684, 9.975, 22.8], [1.74, 6.297, 18.935], [7.048, 4.726, 22.507], [10.207, 6.893, 18.39], [3.167, 2.825, 19.966], [6.086, 1.519, 15.142], [7.044, 8.223, 22.513], [3.27, 4.725, 23.908], [9.816, 6.473, 24.268], [8.52, 4.723, 23.896], [0.452, 6.515, 20.718], [4.808, 3.71, 16.506], [4.567, 6.476, 24.283], [2.196, 3.575, 16.195], [2.124, 6.476, 24.328], [4.576, 4.76, 20.154], [5.029, 6.234, 16.388], [8.384, 6.752, 20.324], [4.569, 9.978, 24.278], [5.93, 6.473, 22.804], [9.685, 4.578, 12.39], [10.27, 9.443, 18.406], [5.463, 1.088, 18.637], [2.507, 9.404, 17.023], [8.636, 2.855, 18.081], [4.298, 6.854, 12.405], [2.751, 6.682, 13.409], [6.962, 2.833, 14.069], [2.524, 3.081, 14.397], [3.277, 10.451, 20.133], [2.943, 1.415, 17.67], [4.334, 1.493, 20.307], [1.612, 5.639, 12.112], [3.501, 5.218, 16.514], [8.294, 6.038, 14.412], [0.836, 2.94, 13.824], [2.598, 6.78, 17.065], [8.452, 4.708, 18.241], [9.215, 7.421, 13.598], [10.132, 2.712, 17.165], [8.003, 6.597, 16.113], [3.382, 3.111, 12.764], [5.988, 2.908, 12.522], [7.05, 4.332, 14.969], [3.858, 8.403, 16.727], [10.363, 8.725, 15.491]]}, "run_times": ["melt and quench of 2 cells with the learned potential PET-MAD, 64 runs (170 atoms): 3,708 to 6,446 s each on 4 vCPUs (AMD EPYC).", "r²SCAN relaxation, 128 runs (170 atoms): 111 to 1,023 s each on 16 vCPUs (AMD EPYC, Intel Xeon).", "HSE06 single point, 4 runs (170 atoms): 633 to 946 s each on 16 vCPUs (AMD EPYC, Intel Xeon)."]}